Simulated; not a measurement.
{"formula": "SnNbSe2", "space_group": "P6_3/mmc", "property": "band gap", "method": {"name": "HSE06, without phonons or spin–orbit coupling, but for the values that name the coupling", "program": "dft", "known_error": "In our tests HSE06 closed several narrow gaps, of up to 0.3 eV, and an optical one of 0.75 eV. A zero can also be false where the real crystal has a lower symmetry."}, "notes": ["The calculation keeps the crystal's symmetry, so it could miss a gap that needs orbitals or charges to order, or atoms to pair."], "values": {"band_gap_eV": 0.0, "band_gap_with_spin_orbit_eV": 0.0}, "structure": {"cell": {"a": 3.455, "c": 18.344}, "sites": [["Sn", "2a", 0, 0, 0], ["Nb", "2c", "1/3", "2/3", 0.25], ["Se", "4e", 0, 0, 0.1597]], "relaxed_in": "r²SCAN", "starting_structure": "a calculated one from the Alexandria database"}, "ground_state": {"method": "r²SCAN", "program": "dft", "energy_above_hull_meV_per_atom": 23, "band_gap_eV": 0.0, "band_gap_with_spin_orbit_eV": 0.0, "magnetic_order": "none"}, "notes_on_the_results": {"notes": ["When HSE06 is made self-consistent with spin–orbit coupling, there is still no gap."]}, "run_times": {"this_property": ["HSE06 single point with band energies (8 atoms, 128 k-points, bands at 6 k-points): 1.9 min on 16 vCPUs (AMD EPYC).", "HSE06 single point (8 atoms, 128 k-points): 38 s on 16 vCPUs (AMD EPYC).", "r²SCAN+SOC single point with band energies (8 atoms, 200 k-points, with a search for the band edges over many further k-points): 12 s on 16 vCPUs (AMD EPYC).", "HSE06+SOC single point with band energies (8 atoms, 128 k-points, bands at 1 k-point): 2.2 min on 32 vCPUs (AMD EPYC).", "Together these used 1.9 vCPU-hours."]}}